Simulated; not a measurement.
{"formula": "NaTl2PaSe4", "space_group": "P2/m", "property": "spin–orbit splittings at the band edges", "method": {"name": "r²SCAN with spin–orbit coupling", "program": "dft", "known_error": "In our tests on 11 semiconductors with no atom heavier than tellurium, r²SCAN's split-off energies were typically 5% under the measured ones (in Carrier and Wei, arXiv:cond-mat/0403409), while its gaps are usually too narrow, and its spin splittings have had only one test against measurement (Sakano et al., arXiv:1205.3005)."}, "notes": ["The bands, and so the gap, were made self-consistent with spin–orbit coupling, with no atom moved.", "The crystal has an inversion, which with time reversal keeps every level twofold, so no band's spins are split.", "Coordinates of k are in the reciprocal axes of the conventional cell.", "The remaining notes are on the crystal's structure and ground state.", "Few compounds of Pa have been made, so a missing competing phase is likelier than usual.", "Without spin–orbit coupling, a narrow gap in r²SCAN+rVV10 of a compound of Sb, Te, Hg or Tl can be too wide as well as too narrow.", "With spin–orbit coupling a gap in r²SCAN+rVV10 is usually too narrow, so it needn't be nearer the real one than the gap without."], "caution": "Some of these results are doubtful; see the notes after them.", "structure": {"cell": {"a": 7.142, "b": 4.233, "c": 7.959, "beta": 107.1}, "sites": [["Na", "1a", 0, 0, 0], ["Tl", "1f", 0, 0.5, 0.5], ["Tl", "1g", 0.5, 0, 0.5], ["Pa", "1e", 0.5, 0.5, 0], ["Se", "2m", 0.2798, 0, 0.7954], ["Se", "2n", 0.2644, 0.5, 0.2086]], "relaxed_in": "r²SCAN+rVV10", "starting_structure": "a calculated one from the Alexandria database"}, "values": {"r²SCAN_gap_without_the_coupling_eV": 0.82, "r²SCAN_gap_with_the_coupling_eV": 0.59, "valence_top_at": "zone-boundary point k = (0, 0, 0.5)", "conduction_bottom_at": "zone-boundary point k = (0.5, 0.5, −0.5)", "valence_spin_splitting_meV": 0, "valence_spin_splitting_coefficient_α_eV_Å": 0, "conduction_spin_splitting_meV": 0, "conduction_spin_splitting_coefficient_α_eV_Å": 0}, "ground_state": {"method": "r²SCAN+rVV10", "program": "dft", "energy_above_hull_meV_per_atom": 0, "magnetic_order": "none"}, "notes_on_the_results": {"notes": ["In so narrow a gap the coupling may have inverted the bands, which this calculation doesn't check.", "Without the coupling, neither edge is a threefold level that lies clear of the other bands, so no split-off energy is given."]}, "run_times": {"this_property": ["r²SCAN single point, 2 runs (8 atoms): 8 s (36 k-points) and 17 s (168 k-points) on 4 vCPUs (Intel Xeon).", "r²SCAN single point with band energies (8 atoms, 100 k-points, bands at 170 k-points): 13 s on 16 vCPUs (Intel Xeon).", "r²SCAN single point with band energies (8 atoms, 100 k-points, bands at 29 k-points): 28 s on 4 vCPUs (Intel Xeon).", "r²SCAN+SOC single point with band energies (8 atoms, 72 k-points, with a search for the band edges over many further k-points): 15 s on 16 vCPUs (Intel Xeon).", "Together these used 11 vCPU-minutes."]}}